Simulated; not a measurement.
{"series": "Capture at the levels of Pb_Si in α-quartz SiO₂", "what_changes": "the charge", "about": "These values are gathered from the members' own records, and the series may have further members that aren't given here. A pair of members is compared in the methods that have both. The methods disagree on it if two put it in opposite orders, each by more than any stated margin, and it's otherwise too close to tell if one is within that margin. Signs are counted likewise. A percentage is null where the mean size is within the margin. Agreement between methods doesn't show that they're right.", "quantities": [{"quantity": "the level above the valence band, in eV", "methods_and_checks": ["DFT, in supercells of 120 to 224 sites, with the screened hybrid HSE06, r²SCAN with 1/ε∞ of exact exchange (DD-r²SCAN), the middle-range hybrid HISS and plain r²SCAN. Each has its own band edges and its own curves, along the line between the two charges' minima. A small v is a vacancy. HSE06's levels passed their lab check, missing 55 measured ones, mostly in Si, Ge and GaN, by 0.13 eV on average (10% of the gap), while HISS's and r²SCAN's failed it. HSE06's differences within a host missed by 0.14 eV, nearly their own mean size, its only three in oxides were about 0.4 eV too shallow, and no gate oxide or silicon nitride was checked."], "members": [{"member": "(0/-1)", "note": "Its own record has further notes.", "HSE06": 4.74, "DD-r²SCAN": 6.51, "HISS": 5.6, "r²SCAN": 3.71}, {"member": "(-1/-2)", "note": "Its own record has further notes.", "HSE06": 4.98, "DD-r²SCAN": 6.73, "HISS": 5.7, "r²SCAN": 4.16}], "agreement": {"margin": 0.03, "all methods": {"on_each_member's_sign": {"agree": 2, "disagree": 0}, "on_each_pair's_order": {"agree": 1, "disagree": 0}}, "DD-r²SCAN against HSE06": {"on_each_member's_sign": {"agree": 2, "disagree": 0}, "on_each_pair's_order": {"agree": 1, "disagree": 0}, "mean_difference": 1.76, "mean_absolute_difference_as_percent_of_the_mean_size": 36.2, "mean_absolute_difference_in_changes_between_members_as_percent_of_their_mean_size": 8.3}, "HISS against HSE06": {"on_each_member's_sign": {"agree": 2, "disagree": 0}, "on_each_pair's_order": {"agree": 1, "disagree": 0}, "mean_difference": 0.79, "mean_absolute_difference_as_percent_of_the_mean_size": 16.3, "mean_absolute_difference_in_changes_between_members_as_percent_of_their_mean_size": 58.3}, "r²SCAN against HSE06": {"on_each_member's_sign": {"agree": 2, "disagree": 0}, "on_each_pair's_order": {"agree": 1, "disagree": 0}, "mean_difference": -0.925, "mean_absolute_difference_as_percent_of_the_mean_size": 19.0, "mean_absolute_difference_in_changes_between_members_as_percent_of_their_mean_size": 87.5}}}, {"quantity": "the mean of the two charges' relaxation energies, in eV", "methods_and_checks": ["DFT, in supercells of 120 to 224 sites, with the screened hybrid HSE06, r²SCAN with 1/ε∞ of exact exchange (DD-r²SCAN), the middle-range hybrid HISS and plain r²SCAN. Each has its own band edges and its own curves, along the line between the two charges' minima. A small v is a vacancy. These missed their lab check: 20 in HSE06, mostly in GaN, were too large by 0.17 eV on average (53% of their mean), as an offset and not a factor, though changes within a host were good to 28%."], "members": [{"member": "(0/-1)", "note": "Its own record has further notes.", "HSE06": 1.43, "DD-r²SCAN": 1.67, "HISS": 1.62, "r²SCAN": 1.33}, {"member": "(-1/-2)", "note": "Its own record has further notes.", "HSE06": 1.84, "DD-r²SCAN": 2.04, "HISS": 2.01, "r²SCAN": 1.68}], "agreement": {"margin": 0.03, "all methods": {"on_each_member's_sign": {"agree": 2, "disagree": 0}, "on_each_pair's_order": {"agree": 1, "disagree": 0}}, "DD-r²SCAN against HSE06": {"on_each_member's_sign": {"agree": 2, "disagree": 0}, "on_each_pair's_order": {"agree": 1, "disagree": 0}, "mean_difference": 0.22, "mean_absolute_difference_as_percent_of_the_mean_size": 13.5, "mean_absolute_difference_in_changes_between_members_as_percent_of_their_mean_size": 9.8}, "HISS against HSE06": {"on_each_member's_sign": {"agree": 2, "disagree": 0}, "on_each_pair's_order": {"agree": 1, "disagree": 0}, "mean_difference": 0.18, "mean_absolute_difference_as_percent_of_the_mean_size": 11.0, "mean_absolute_difference_in_changes_between_members_as_percent_of_their_mean_size": 4.9}, "r²SCAN against HSE06": {"on_each_member's_sign": {"agree": 2, "disagree": 0}, "on_each_pair's_order": {"agree": 1, "disagree": 0}, "mean_difference": -0.13, "mean_absolute_difference_as_percent_of_the_mean_size": 8.0, "mean_absolute_difference_in_changes_between_members_as_percent_of_their_mean_size": 14.6}}}]}